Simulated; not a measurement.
{"formula": "TlTcBr6", "space_group": "C2/m", "property": "effective masses", "method": {"name": "r²SCAN+rVV10 without spin–orbit coupling or phonons, as the bare bands' conductivity masses, averaged over each edge's carriers at 300 K", "program": "The DFT code and BoltzTraP2 26.3.1", "known_error": "We have no test on magnets, whose masses depend strongly on the functional."}, "notes": ["A carrier's mass is the harmonic mean over directions.", "The distance to the next band is the least at one k-point, among the states within 0.1 eV of the edge.", "Spin–orbit coupling on its heavy atoms can change the masses markedly.", "The moments are held in their order, which a real crystal may have lost at 300 K. Another order, even of nearly the same energy, can halve or double a heavy mass.", "The remaining notes are on the crystal's structure and ground state.", "Without a U, the gap in r²SCAN+rVV10 of a compound with moments on an open d shell can be several times too narrow.", "r²SCAN+rVV10 can choose the wrong magnetic order, or give one to a crystal that really has none."], "caution": "Some of these results are doubtful; see the notes after them.", "values": {"electron_mass_mₑ": 0.61, "electron_masses_by_direction_mₑ": {"at 11° from [101]": 0.32, "at 10° from [10−1]": 0.68, "along b": 3.0}, "electron_mass_within_layers_mₑ": 0.44, "electron_density_of_states_mass_mₑ": 1.2, "effective_density_of_conduction_states_at_300_K_per_cm3": 3.1e+19, "distance_to_the_next_conduction_band_of_its_spin_eV": 0.82, "hole_mass_mₑ": 0.49, "hole_masses_by_direction_mₑ": {"at 3° from [101]": 0.21, "at 2° from [10−1]": 0.83, "along b": 12}, "hole_mass_within_layers_mₑ": 0.33, "hole_density_of_states_mass_mₑ": 2.0, "effective_density_of_valence_states_at_300_K_per_cm3": 7.3e+19, "distance_to_the_next_valence_band_of_its_spin_eV": 0.28}, "structure": {"cell": {"a": 6.849, "b": 11.042, "c": 6.743, "beta": 108.66}, "sites": [["Tl", "2a", 0, 0, 0], ["Tc", "2d", 0, 0.5, 0.5], ["Br", "4i", 0.2685, 0, 0.7209], ["Br", "8j", 0.2163, 0.3379, 0.728]], "relaxed_in": "r²SCAN+rVV10", "starting_structure": "a calculated one from the Alexandria database"}, "ground_state": {"method": "r²SCAN+rVV10", "program": "dft", "energy_above_hull_meV_per_atom": 59, "magnetic_order": "antiferromagnetic"}, "notes_on_the_results": {"notes": ["The gap of these bands, 0.35 eV, is well under HSE06's, 0.62, so a light band's mass is probably too light.", "The magnetic cell is twice as large as the crystal's primitive cell. That folds the bands, so the next band can be the same one, brought from another wavevector."]}, "run_times": {"this_property": ["r²SCAN+rVV10 single point with band energies, 7 runs (16 atoms, 90 k-points, spin-polarised): from 15 s (bands at 2 k-points) to 2.0 min (bands at 320 k-points) on 16 vCPUs (Intel Xeon), summing to 8.4 min.", "BoltzTraP2, band interpolation and Boltzmann transport (16 atoms, 8 bands, 791 irreducible k-points): 36 s on 4 vCPUs (AMD EPYC).", "Together these used 2.3 vCPU-hours."]}}